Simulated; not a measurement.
{"formula": "CdZn2S3", "space_group": "Cc", "property": "point defect", "of": {"defect": "interstitial Zn"}, "method": {"name": "r²SCAN supercell at one k-point, searched from several starting structures in PBEsol, corrected for its size, and set against HSE06's band edges", "program": "VASP 6.6.1, with our DFT code for the band edges and the permittivity, and pydefect 0.10.1 for the correction", "known_error": "This sort of defect wasn't checked systematically, but donors' levels deeper than 0.1 eV were 0.4 eV from measured ones on average, and anion vacancies' 0.6 eV; formation energies were 0.5 eV off for Schottky and Frenkel pairs, nearly all in halides, and a like calculation of neutral oxygen vacancies was 0.8 eV off."}, "notes": ["Charges from +2 to 0 were calculated, in a supercell of 48 atoms whose images lie 10.3 Å apart. There, at one mean-value k-point, away from Γ, VASP relaxed seven defect structures with PBEsol, and then, with r²SCAN, the best at each charge that the defect held. A relaxation stops, often at its first step in the second functional, once it is predicted to gain under 4 meV more in the first or 8 meV in the second, and that gain is counted. One that runs out of steps may have up to 50 meV left. The size correction (after Kumagai and Oba) uses a static permittivity of 8.8 to 8.9 by axis.", "Only its likeliest places were calculated, so a lower one may have been missed. Only the nearest neighbours are listed, so longer bonds may be left out. HSE06 often makes so wide a gap too narrow, by a few tenths of an eV or, in the widest, by over 2 eV, so levels may lie further from one edge or both than is given, and one just inside the true gap may be missed. The edges' error also passes into the formation energies of charged states, and of those with a shallow or localised carrier.", "The remaining notes are on the crystal's structure and ground state.", "The gap in r²SCAN is typically 20 to 30% too narrow, by our tests."], "caution": "Some of these results are doubtful; see the notes after them.", "values": {"host_band_gap_eV": 2.82, "stable_charges": null, "transition_levels": [{"charges": "+2/+1", "above_valence_band_eV": null, "below_conduction_band_eV": null}, {"charges": "+1/0", "above_valence_band_eV": null, "below_conduction_band_eV": null}], "formation_energy_with_fermi_level_at_valence_band_top_eV": {"+2": -1.26, "+1": null, "0": 3.67}, "formation_energy_with_fermi_level_in_mid_gap_eV": null, "growth_for_these_energies": {"favours_the_defect": "most", "chemical_potentials_from_elements_at_0_K_eV": {"Zn": -0.34}, "in_equilibrium_with": ["the phases into which the crystal would decompose, in its place", "elemental Cd", "solid CdS from the Materials Project", "solid ZnS from the Materials Project"]}, "opposite_growth": {"chemical_potentials_from_elements_at_0_K_eV": {"Zn": -1.96}, "in_equilibrium_with": ["the phases into which the crystal would decompose, in its place", "elemental S", "solid ZnS from the Materials Project"], "adds_to_formation_energy_eV": 1.62}, "unpaired_electrons": {"+2": 0, "+1": 1, "0": 0}}, "structure": {"cell": {"a": 6.787, "b": 11.804, "c": 6.76, "beta": 109.08}, "sites": [["Cd", "4a", 0, 0.0869, 0], ["Zn", "4a", 0.0004, 0.417, 0.0028], ["Zn", "4a", 0.0017, 0.2547, 0.5038], ["S", "4a", 0.1053, 0.4185, 0.3696], ["S", "4a", 0.1357, 0.2625, 0.8717], ["S", "4a", 0.1386, 0.0947, 0.3946]], "relaxed_in": "r²SCAN", "starting_structure": "a calculated one from the Alexandria database"}, "ground_state": {"method": "r²SCAN", "program": "our DFT code", "energy_above_hull_meV_per_atom": 10, "magnetic_order": "none"}, "notes_on_the_results": {"notes": ["Aligned by the mean electrostatic potential, HSE06's valence-band top lies 0.44 eV below r²SCAN's, and its conduction-band bottom 0.20 eV above r²SCAN's, whose gap is 2.19 eV with the supercell's settings. Unless it is said below, a deep level stays put while those edges move, so its depth changes by that edge's shift.", "At a charge of +2, it has 4 S at 2.33 to 2.37 Å. At a charge of 0, it has 4 Zn at 2.47 to 2.98 Å, 4 S at 2.51 to 2.78 Å and 2 Cd at 2.69 to 2.93 Å. At a charge of +1 the defect has the localised electron. 26% of its orbital is on one Zn, with 30% in all on two S and 8% on one Cd nearby. The Zn's 4 bonds to S, of 2.33 to 2.37 Å, lengthen by between 0.07 and 0.21 Å.", "These energies put the crystal 10 meV per atom above its competing phases of other formulas, which is within the functional's error, so it is taken as level with them, which narrows the chemical potentials' range or fixes them. From its element at 0 K, whatever else that would form, it costs 0.34 eV less.", "The following capture's numbers are only for information, and aren't settled, since the energy of one of its two charges isn't. At a charge of +1 the defect can capture a hole from the valence-band top, which frees 2.41 eV. The atoms then move, by 4.1 amu^½ Å in mass-weighted distance, and give 0.75 eV to phonons, so the emission peaks at 1.66 eV. Of that relaxation, 0.15 eV is the correction for the cell's size, mostly for the ions' polarisation beyond it. The motion and its forces are only those within the cell. By the forces that set off that motion, the phonons' mean energy is 29 meV, and so the Huang–Rhys factor is 26. That makes the band 0.34 eV wide at half its height in the cold, and 0.49 eV at 300 K. The two states' parabolas cross 0.92 eV up, which is the classical barrier to capture without light. Any error in HSE06's gap passes into these energies.", "No run was made at a negative charge, since the search stops where PBEsol shows no level of the defect's own for more electrons, so such a state isn't ruled out.", "At a charge of +1 the electron is loosely trapped. In our tests such ones came out up to 1.1 eV deeper than in HSE06, so that charge's energy and levels aren't settled. That charge may be the lowest in mid-gap, so the energy there isn't settled.", "These numbers aren't settled, and are only for information. The charges that came out stable are +2, +1 and 0. With the Fermi level at the valence-band top, the formation energy came out at 1.15 eV at a charge of +1. A localised carrier's energy is from an orbital of the distorted cell without it, and moves with its band edge from r²SCAN to HSE06. Counted from the valence-band top, the runs put the level (+2/+1) at 2.41 eV and the level (+1/0) at 2.52 eV. In mid-gap the formation energy came out at 1.56 eV.", "With the Fermi level less than 0.63 eV above the valence-band top its energy is below zero, so it would form until it had pushed the Fermi level back."]}, "run_times": {"this_property": ["Our DFT code, r²SCAN single point (12 atoms, 36 k-points): 7 s on 4 vCPUs (AMD EPYC 9R45).", "Our DFT code, HSE06 single point (12 atoms, 36 k-points): 59 s on 16 vCPUs (AMD EPYC).", "Our DFT code, r²SCAN single point with band energies (12 atoms, 80 k-points, bands at 4 k-points): 21 s on 4 vCPUs (AMD EPYC).", "Our DFT code, r²SCAN DFPT Γ-point phonons, permittivity and Born charges with their ground state (12 atoms, 4×4×4 k-mesh, further k-points of its own for the field's response): 87 s on 16 vCPUs (AMD EPYC).", "pydefect, finite-size charge corrections, 10 runs: 2 to 3 s each on 4 vCPUs (AMD EPYC), summing to 23 s.", "Its runs, timed or not, include those on the perfect crystal, and any on an element, but not those behind its hull of competing phases."]}}